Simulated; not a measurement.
{"formula": "MgTiO3", "space_group": "R-3", "property": "the optical frequencies, with the atoms that move in each", "method": {"name": "lattice dynamics at Γ, starting from the crystal as relaxed in AM05", "program": "VASP 6.6.1", "run_in": "AM05", "as_run": ["VASP calculated the vibrations at Γ from displacements in AM05, for the relaxed crystal."], "in_general": "The harmonic frequencies at the zone centre of the primitive cell are calculated in the ground state's own method and magnetic order, for a metal or an insulator. They leave out the longitudinal shift, anharmonicity and the rest of the zone, so they can't show that a crystal is stable. Against 15 or more crystals' measurements, r²SCAN's and HSE06's highest frequency was typically 2 or 3% off, more if soft. Our DFT code gives the force constants, or VASP the forces on displaced atoms, from which our own scripts take them. The scripts impose the crystal's symmetry and the acoustic sum rule, and find the modes."}, "notes": ["VASP calculated the vibrations at Γ from displacements in AM05, for the relaxed crystal."], "structure": {"cell": {"a": 5.055, "c": 13.897}, "sites": [["Mg", "6c", 0, 0, 0.1451], ["Ti", "6c", 0, 0, 0.3559], ["O", "18f", 0.0172, 0.3728, 0.9202]], "relaxed_in": "AM05", "starting_structure": "a measured one from the Crystallography Open Database"}, "values": {"lowest_optical_vibration_at_Γ_in_cm⁻¹": 220, "highest_vibration_at_Γ_without_the_longitudinal_shift_in_cm⁻¹": 701}, "notes_on_the_results": {"notes": ["Optical vibrations at Γ in cm⁻¹, each with the element that has the largest share of its kinetic energy: 220 (75% Ti), 258 (×2, 44% O), 274 (×2, 86% O), 293 (72% Mg), 297 (56% O), 311 (×2, 48% Ti), 312 (×2, 55% Mg), 342 (×2, 57% Mg), 380 (96% O), 395 (52% O), 429 (×2, 93% O), 472 (×2, 65% O), 476 (99% O), 492 (60% O), 536 (×2, 85% O), 632 (×2, 83% O), 698 (93% O), 701 (98% O). In a polar crystal these are the transverse frequencies.", "Each element's frequency in cm⁻¹, if one of its atoms moved in every primitive cell, all in step, with the other atoms held, as a root mean square over sites and directions: Mg 310, Ti 347 and O 457. The root mean square of all the frequencies at Γ, with the three acoustic ones as zero, is 411 cm⁻¹."]}, "run_times": {"this_calculation": ["VASP, AM05 forces in one displaced cell for Γ phonons, 10 runs (10 atoms, 98 k-points): 64 to 85 s each on 16 vCPUs, summing to 12 min."]}}